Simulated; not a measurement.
{"formula": "KNaEuTaO5", "space_group": "P4/nmm", "property": "magnetic ground state among collinear orders", "method": {"name": "r²SCAN", "program": "dft", "known_error": "On compounds whose moments are Eu's in our tests, it told rightly whether a magnet has a net moment or is an antiferromagnet in 40 of 65, gave a net moment to 25 of the 51 antiferromagnets, and gave moments to all 6 that have no magnetic order. Its competing phases and elements may have used one too. Put on one zero, their energies agreed within 0.13 meV per atom in nine of ten, but about one magnetic run in fifty ended in another state."}, "notes": ["The moments are spins alone, and a site's is that within a sphere whose radius is about 0.4 of its atom's shortest bond.", "The values with spin–orbit coupling rest on a further run, with no atom moved and the spins started along c. All the others leave it out.", "r²SCAN puts Eu's filled 4f levels too high, which narrows the gap of a compound of divalent Eu or closes it, and its volume can be 5% too small. It also binds trivalent Eu too weakly, by about 0.6 eV for each Eu atom beyond its usual error, in our test against measurement.", "Beside the open 4f shell of trivalent Ce, Eu or Yb, the gap in r²SCAN usually opens at the 4f levels, and was 4 to 8 times too narrow in our tests on five oxides."], "caution": "Some of these results are doubtful; see the notes after them.", "values": {"magnetic_order": "antiferromagnetic", "kind_of_order_is_decided_in_this_method": true, "net_moment_μB_per_formula_unit": 0.0, "site_moments_μB": {"Eu": [6.03, -6.03]}, "with_spin_orbit": {"sizes_of_spin_moments_μB": {"Eu": 6.0}}, "without_it_on_the_same_k_points": {"sizes_of_spin_moments_μB": {"Eu": 6.03}}, "list_of_orders": [{"order": "the ground state's order (spins opposed in all of the Eu–Eu pairs at 4.02 Å, none at 5.68 Å and none at 8.21 Å)", "energy_meV_per_magnetic_atom": -3.4}, {"order": "spins opposed in all of the Eu–Eu pairs at 4.02 Å, none at 5.68 Å and all at 8.21 Å", "energy_meV_per_magnetic_atom": -3.4}, {"order": "spins opposed in half of the Eu–Eu pairs at 4.02 Å, all at 5.68 Å and none at 8.21 Å", "energy_meV_per_magnetic_atom": -2.2}, {"order": "spins opposed in half of the Eu–Eu pairs at 4.02 Å, all at 5.68 Å and all at 8.21 Å", "energy_meV_per_magnetic_atom": -2.2}, {"order": "parallel spins", "energy_meV_per_magnetic_atom": 0}]}, "structure": {"origin_choice": 2, "cell": {"a": 5.683, "c": 8.214}, "sites": [["K", "2a", 0.75, 0.25, 0], ["Na", "2c", 0.25, 0.25, 0.242], ["Eu", "2b", 0.75, 0.25, 0.5], ["Ta", "2c", 0.25, 0.25, 0.7404], ["O", "2c", 0.25, 0.25, 0.9649], ["O", "8j", 0.0185, 0.0185, 0.6693]], "relaxed_in": "r²SCAN", "starting_structure": "a measured one from the Crystallography Open Database"}, "ground_state": {"method": "r²SCAN", "program": "dft", "energy_above_hull_meV_per_atom": 0}, "notes_on_the_results": {"notes": ["By their coarse meshes of k-points, the list's energies can be several meV off.", "Its Eu has a moment of about 6 μB, which marks it as trivalent, or nearly so. The real trivalent ion has no moment in its ground state, since its orbital moment, which is left out here, cancels its spin. r²SCAN also puts its one empty majority-spin 4f level at or just above the Fermi level, which closes any real gap or makes it far too narrow.", "Spins are opposed in all of the Eu–Eu pairs at 4.02 Å and in none at 5.68 Å. The spins form alternating (100) layers, 2.8 Å apart.", "This is the lowest state found from eight collinear starts. The list's distances and energies, per Eu, are from rougher runs with fewer k-points, on the structure relaxed from parallel spins. With the full k-points, and relaxed only where that promised a gain, this state lies 3.4 meV per Eu below parallel spins. Relaxing this order promised next to no gain, so its structure is the one to which the parallel start relaxed. The list leaves out further states, from −2.0 up."]}}